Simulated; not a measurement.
{"formula": "BaSr3Sb2O", "space_group": "I4mm", "property": "dielectric response", "method": {"name": "r²SCAN perturbation theory for the field, and r²SCAN+rVV10 finite displacements for the vibrations, at 0 K", "program": "dft", "known_error": "In our tests against measurements, in r²SCAN, electronic permittivities of main-group and closed-shell compounds were typically 4% too high (65 crystals), and static ones under 20 were 4% off (85, mostly measured at room temperature)."}, "notes": ["In our tests on crystals that have gaps under 1.5 eV and no Pb or Bi, the electronic permittivity was up to 40% off.", "The indices and the reflectance, at normal incidence, hold well below the gap and above the vibrations, and the polarisability is by Clausius and Mossotti's relation. A single permittivity is a mean over directions, and the single index and the reflectance follow from the mean electronic permittivity. The principal indices are listed lowest first, and the birefringence is their spread.", "Tensors have x along a and y in the plane of a and b, and a Born tensor is that of the atom at its site's listed position, with a row for each direction of the field. An element's sites are numbered in the structure's order.", "The listed frequencies are harmonic, at Γ and transverse, with each degenerate set given once. Stability away from Γ wasn't calculated.", "The static permittivity is for a cell that keeps its shape, so it leaves out any part from a piezoelectric strain.", "The values leave out spin–orbit coupling.", "The remaining notes are on the crystal's structure and ground state.", "Without spin–orbit coupling, a narrow gap in r²SCAN+rVV10 of a compound of Sb, Te, Hg or Tl can be too wide as well as too narrow.", "With spin–orbit coupling a gap in r²SCAN+rVV10 is usually too narrow, so it needn't be nearer the real one than the gap without."], "caution": "Some of these results are doubtful; see the notes after them.", "values": {"static_permittivity": 17.2, "electronic_permittivity": 7.38, "ionic_permittivity": 9.81, "refractive_index": 2.72, "principal_refractive_indices": [2.641, 2.754, 2.754], "birefringence": 0.113, "reflectance_below_the_gap": 0.213, "electronic_polarisability_Å3_per_formula_unit": 35.9, "static_permittivity_tensor": [[17.6, 0, 0], [0, 17.6, 0], [0, 0, 16.3]], "electronic_permittivity_tensor": [[7.59, 0, 0], [0, 7.59, 0], [0, 0, 6.97]], "born_charges_e": [{"site": "Ba", "mean": 2.42, "tensor": [[2.52, 0, 0], [0, 2.52, 0], [0, 0, 2.21]]}, {"site": "Sr1", "mean": 2.43, "tensor": [[2.48, 0, 0], [0, 2.48, 0], [0, 0, 2.33]]}, {"site": "Sr2", "mean": 2.32, "tensor": [[2.64, 0, 0], [0, 2.08, 0], [0, 0, 2.24]]}, {"site": "Sb1", "mean": -3.24, "tensor": [[-3.38, 0, 0], [0, -3.38, 0], [0, 0, -2.97]]}, {"site": "Sb2", "mean": -3.15, "tensor": [[-3.1, 0, 0], [0, -3.1, 0], [0, 0, -3.24]]}, {"site": "O", "mean": -3.09, "tensor": [[-3.24, 0, 0], [0, -3.24, 0], [0, 0, -2.79]]}], "infrared_active_frequencies_cm-1": [61, 87, 87, 99, 103, 104, 126, 139, 158, 250, 281], "permittivity_that_each_adds": [0.14, 1.16, 0.92, 1.15, 2.68, 0.9, 0.72, 0.0, 0.25, 0.57, 1.32], "other_optical_frequencies_cm-1": [95], "highest_polar_longitudinal_frequency_cm-1": 320}, "structure": {"cell": {"a": 5, "c": 17.686}, "sites": [["Ba", "2a", 0, 0, 0], ["Sr", "2a", 0, 0, 0.3366], ["Sr", "4b", 0, 0.5, 0.1767], ["Sb", "2a", 0, 0, 0.5397], ["Sb", "2a", 0, 0, 0.8085], ["O", "2a", 0, 0, 0.1905]], "relaxed_in": "r²SCAN+rVV10", "starting_structure": "a calculated one, made by putting other elements into a structure from the Materials Project or the Crystallography Open Database and relaxing it with the learned potential PET-OMat"}, "ground_state": {"method": "r²SCAN+rVV10", "program": "dft", "energy_above_hull_meV_per_atom": 0, "magnetic_order": "none"}, "notes_on_the_results": {"notes": ["The least direct gap is only 1.09 eV in r²SCAN+rVV10, whose gaps are usually too narrow, so the electronic permittivity and the figures that grow with it may be too large. In our tests r²SCAN's ε∞ was 7% above measurement in GaAs, but 29% in Cu₂O, whose band edge has d states.", "Of the 9.81 that the ions add to the mean permittivity, 2.68 comes from the vibration at 103 cm⁻¹ (kinetic energy 50% Sb, 36% Sr and 13% Ba), 1.32 from that at 281 cm⁻¹ (94% O) and 1.16 from that at 87 cm⁻¹ (71% Sr, 18% Sb and 11% Ba). The lowest vibration that adds 0.1 or more is at 61 cm⁻¹ (45% Ba, 40% Sb and 15% Sr), and adds 0.14. The polar vibrations' mean frequency, weighted by what each adds and taken over inverse squares, is 107 cm⁻¹.", "The lowest optical vibration's kinetic energy is 45% Ba, 40% Sb and 15% Sr, and the highest one's 94% O."]}, "run_times": {"this_property": ["r²SCAN+rVV10 finite-difference Γ-point phonons with their ground state (7 atoms, 100 k-points): 40 s on 16 vCPUs (AMD EPYC).", "r²SCAN DFPT permittivity and Born charges with their ground state (7 atoms, 100 k-points, further k-points of its own for the field's response): 35 s on 16 vCPUs (AMD EPYC).", "Together these used 20 vCPU-minutes."]}}